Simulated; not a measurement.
{"formula": "Mg2CdO3", "space_group": "P-3m1", "property": "point defect", "of": {"defect": "interstitial H"}, "method": {"name": "r²SCAN supercell at one k-point, searched from several starting structures in PBEsol, corrected for its size, and set against HSE06's band edges", "program": "VASP 6.6.1, with our DFT code for the band edges and the permittivity, and pydefect 0.10.1 for the correction", "known_error": "Hydrogen's levels were 0.07 eV from measured ones on average in eight semiconductors, though in wide gaps it came out deep where a shallow state is also seen; formation energies were 0.5 eV off for Schottky and Frenkel pairs, nearly all in halides, and a like calculation of neutral oxygen vacancies was 0.8 eV off."}, "notes": ["Charges from +1 to −1 were calculated, in a supercell of 72 atoms whose images lie 9.9 Å apart. There, at one mean-value k-point, away from Γ, VASP relaxed twelve defect structures with PBEsol, and then, with r²SCAN, the best at each charge that the defect held. A relaxation stops, often at its first step in the second functional, once it is predicted to gain under 4 meV more in the first or 8 meV in the second, and that gain is counted. One that runs out of steps may have up to 50 meV left. The size correction (after Kumagai and Oba) uses a static permittivity of 12.3 to 13.3 by axis.", "Only its likeliest places were calculated, so a lower one may have been missed. Only the nearest neighbours are listed, so longer bonds may be left out. HSE06 often makes so wide a gap too narrow, by a few tenths of an eV or, in the widest, by over 2 eV, so levels may lie further from one edge or both than is given, and one just inside the true gap may be missed. The edges' error also passes into the formation energies of charged states, and of those with a shallow or localised carrier.", "The remaining notes are on the crystal's structure and ground state.", "The gap in r²SCAN is typically 20 to 30% too narrow, by our tests."], "values": {"host_band_gap_eV": 3.65, "stable_charges": [1, 0], "transition_levels": [{"charges": "+1/0", "above_valence_band_eV": 3.62, "below_conduction_band_eV": 0.03, "kind": "shallow donor"}], "formation_energy_with_fermi_level_at_valence_band_top_eV": {"+1": -1.02, "0": 2.6, "-1": 6.57}, "formation_energy_with_fermi_level_in_mid_gap_eV": 0.8, "growth_for_these_energies": {"favours_the_defect": "most", "chemical_potentials_from_elements_at_0_K_eV": {"H": -0.71}, "in_equilibrium_with": ["H₂ gas at 1000 K and 1 bar"]}}, "structure": {"cell": {"a": 3.08, "c": 7.702}, "sites": [["Mg", "2d", "1/3", "2/3", 0.344], ["Cd", "1a", 0, 0, 0], ["O", "1b", 0, 0, 0.5], ["O", "2d", "1/3", "2/3", 0.8055]], "relaxed_in": "r²SCAN", "starting_structure": "a calculated one from the Open Quantum Materials Database"}, "ground_state": {"method": "r²SCAN", "program": "our DFT code", "energy_above_hull_meV_per_atom": 53, "magnetic_order": "none"}, "notes_on_the_results": {"notes": ["Aligned by the mean electrostatic potential, HSE06's valence-band top lies 0.80 eV below r²SCAN's, and its conduction-band bottom 0.13 eV above r²SCAN's, whose gap is 2.72 eV with the supercell's settings. Unless it is said below, a deep level stays put while those edges move, so its depth changes by that edge's shift.", "The level (+1/0) is shallow: no deeper state of its electron was found by a search that began in PBEsol, and a hydrogen-like model with a calculated band mass of 0.33 free-electron masses binds it by roughly 0.026 eV. No negative state was found to be stable in the gap (though the crossing (+1/−1) lies only 0.15 eV inside the conduction band).", "At a charge of +1, it has 1 O at 0.96 Å.", "At a charge of −1 it or the atoms near it can rearrange, but the best such structure that was found misses being stable by 0.32 eV where it comes nearest: it has 3 Cd at 1.84 Å, 1 Mg at 2.10 Å and 2 O at 2.22 Å.", "H₂ is taken as no richer than at 1000 K and 1 bar, and all else is at 0 K. Steam and hydrogen's other gaseous compounds are counted only as solids at 0 K, so in a crystal that hydrogen reduces easily the true formation energy is higher. With the Fermi level less than 1.02 eV above the valence-band top its energy is below zero, so it would form until it had pushed the Fermi level back."]}, "run_times": {"this_property": ["Our DFT code, r²SCAN single point (6 atoms, 144 k-points): 4 s on 4 vCPUs (Intel Xeon 6975P-C).", "Our DFT code, HSE06 single point with band energies (6 atoms, 144 k-points, bands at 3 k-points): 22 s on 16 vCPUs (Intel Xeon).", "Our DFT code, r²SCAN single point with band energies (6 atoms, 400 k-points, bands at 4 k-points): 8 s on 4 vCPUs (Intel Xeon).", "Our DFT code, r²SCAN DFPT Γ-point phonons, permittivity and Born charges with their ground state (6 atoms, 243 k-points, further k-points of its own for the field's response): 14 s on 16 vCPUs (AMD EPYC).", "pydefect, finite-size charge corrections, 12 runs: 2 to 3 s each on 4 vCPUs (AMD EPYC), summing to 27 s.", "Its runs, timed or not, include those on the perfect crystal, and any on an element, but not those behind its hull of competing phases."]}}